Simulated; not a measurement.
{"formula": "FePdSbO6", "space_group": "P-31c", "property": "lattice thermal conductivity", "of": {"temperature_K": 600}, "method": {"name": "the phonons' Boltzmann equation with three-phonon, four-phonon and isotope scattering but none by spins, and wave-like tunnelling between branches, on forces from r²SCAN+U", "program": "The DFT code, phono3py 4.13 and FourPhonon 1.3, with our own scripts for the force constants", "known_error": "In our test of r²SCAN near 300 K on 44 crystals that are bonded in three dimensions, it lay typically 13% above single crystals' measured values and 50% above polycrystals', and one in ten was off by a factor of 2. None of those was a metal or a magnet, or held hydrogen."}, "notes": ["The crystal is taken as perfectly ordered, and any mixing of its elements on one kind of site, as in a solid solution, would usually lower the conductivity, and greatly if their masses differ widely.", "The conductivity is a mean over directions, for the perfect lattice as it is at 0 K, whether or not that survives to this temperature.", "The force constants were fitted to the forces in 78 randomly displaced supercells, with Born charges found by perturbation theory with PBEsol+U, on the crystal as relaxed in that, with a U of 3.5 eV on Fe.", "The forces are those of the antiferromagnetic state that was calculated, at 0 K. Heat that the spins carry is left out, and so is their scattering of phonons. That scattering would lower the lattice's part, above all where the spins are disordered. In our test at 300 K, MnF₂, MnO and MnTe, and NiO and Fe₂O₃ with a U, came out at 0.7 to 1.4 times their measured conductivities, but Cr₂O₃ at 3.4 times.", "The strongest bonds set the cubic forces' share, which says little of a loosely held atom.", "The carriers' medians are weighted by the heat that each mode carries, and that of the free path needn't be the product of the other two. These medians follow whichever modes still carry the heat, so more scattering can raise them.", "Branches are counted from the lowest at each wavevector.", "The phonons' mesh has 405 wavevectors, and a listed mode's share of the heat is that of all its equivalent wavevectors together. The modes nearest Γ also stand for the longer waves that the mesh misses, so their shares, and those of the lowest frequencies, depend on the mesh.", "Tunnelling between branches is in the conductivity, and is left out of the shares of the heat and of the medians.", "The heat capacity and the diffusivity too are the vibrations' alone.", "Wavevectors q are in the reciprocal axes of the conventional cell.", "The values leave out spin–orbit coupling.", "The remaining notes are on the crystal's structure and ground state.", "In our tests on oxides, the gap in r²SCAN with a U missed measured ones by 0.5 eV on average, and was about as often too wide as too narrow.", "r²SCAN+U can choose the wrong magnetic order, or give one to a crystal that really has none."], "structure": {"cell": {"a": 5.09, "c": 8.726}, "sites": [["Fe", "2b", 0, 0, 0], ["Pd", "2c", "1/3", "2/3", 0.25], ["Sb", "2d", "2/3", "1/3", 0.25], ["O", "12i", 0.001, 0.3402, 0.6275]], "relaxed_in": "r²SCAN+U (U = 2.5 eV on Fe)", "starting_structure": "a calculated one from the Alexandria database"}, "values": {"conductivity_W_per_m_K": 5.9, "conductivity_by_axis_W_per_m_K": {"a": 6.4, "b": 6.4, "c": 5.0}, "isotopically_pure_conductivity_W_per_m_K": 5.9, "conductivity_in_100_nm_grains_W_per_m_K": 4.6, "conductivity_by_axis_within_one_100_nm_grain_W_per_m_K": {"a": 4.8, "b": 4.8, "c": 4.0}, "frequency_below_which_heat_is_carried_in_100_nm_grains_cm-1": {"50%": 106, "90%": 288}, "percent_of_heat_by_the_lowest_three_branches_in_100_nm_grains": 56, "lattice_thermal_diffusivity_mm2_per_s": 1.7, "isochoric_heat_capacity_MJ_per_m3_K": 3.49, "heat_carriers": {"median_free_path_nm": 22, "median_speed_km_per_s": 3.4, "median_lifetime_ps": 4.8, "percent_of_heat_capacity_that_carries_half_the_heat": 0.97}, "frequency_below_which_heat_is_carried_cm-1": {"50%": 88, "90%": 252}, "percent_of_heat_by_frequency_cm-1": {"0 to 50": 19, "50 to 100": 36, "100 to 150": 23, "150 to 200": 8, "200 to 250": 5, "250 to 300": 3, "300 to 350": 2, "over 350": 5}, "percent_of_heat_by_branch": {"1": 19, "2": 23, "3": 22, "4": 4, "5": 8, "6": 5, "7 to 54": 18}, "modes_that_carry_the_most_heat": [{"branch": 3, "at": "q = (1/9, 0, 0)", "equivalent_wavevectors": 6, "frequency_cm-1": 62, "speed_km_per_s": 7.2, "lifetime_ps": 13, "percent_of_heat": 7.3}, {"branch": 1, "at": "q = (1/9, 0, 1/5)", "equivalent_wavevectors": 12, "frequency_cm-1": 38, "speed_km_per_s": 3.3, "lifetime_ps": 30, "percent_of_heat": 6.1}, {"branch": 2, "at": "q = (1/9, 0, 0)", "equivalent_wavevectors": 6, "frequency_cm-1": 36, "speed_km_per_s": 4.2, "lifetime_ps": 25, "percent_of_heat": 4.9}, {"branch": 3, "at": "q = (1/9, 0, 1/5)", "equivalent_wavevectors": 12, "frequency_cm-1": 78, "speed_km_per_s": 6.7, "lifetime_ps": 4.8, "percent_of_heat": 3.9}, {"branch": 3, "at": "q = (0, 0, 1/5)", "equivalent_wavevectors": 2, "frequency_cm-1": 44, "speed_km_per_s": 5.6, "lifetime_ps": 25, "percent_of_heat": 2.8}, {"branch": 2, "at": "q = (1/9, 0, 1/5)", "equivalent_wavevectors": 12, "frequency_cm-1": 45, "speed_km_per_s": 4.0, "lifetime_ps": 8.2, "percent_of_heat": 2.4}, {"branch": 5, "at": "q = (2/9, 0, 1/5)", "equivalent_wavevectors": 12, "frequency_cm-1": 128, "speed_km_per_s": 5.9, "lifetime_ps": 4.2, "percent_of_heat": 2.0}, {"branch": 3, "at": "q = (1/9, 1/9, 0)", "equivalent_wavevectors": 6, "frequency_cm-1": 105, "speed_km_per_s": 6.6, "lifetime_ps": 5.4, "percent_of_heat": 1.9}], "heat_capacity_weighted_anharmonic_linewidth_percent_of_frequency": 2.0, "cubic_forces_at_classical_thermal_displacements_percent_of_harmonic": 18, "four_phonon_percent_of_heat_carrying_phonons_scattering": 8, "tunnelling_percent_of_conductivity": 9}, "ground_state": {"method": "r²SCAN+U", "program": "dft", "energy_above_hull_meV_per_atom": 60, "magnetic_order": "antiferromagnetic"}, "notes_on_the_results": {"notes": ["The conductivity would be 8% higher without four-phonon scattering, and unchanged in the relaxation-time approximation.", "Our own correction for the longest sound waves, which phono3py's mesh samples poorly, gives 12% of the conductivity.", "The grains' walls are taken to scatter every phonon. The conductivity in grains includes 0.54 W/(m K) of tunnelling, which was calculated again with the walls' scattering added to the modes' widths. The values by axis within one grain include tunnelling.", "Tunnelling isn't calculated again for the mean values without four-phonon scattering and with one isotope of each element, but is held at 0.54 W/(m K).", "By the fitted force constants, the lowest optical mode at Γ is 115 cm⁻¹, moving the atoms mostly perpendicular to c, with 41% of its kinetic energy on Sb, 36% on Pd and 23% on O; and the lowest mode of the waves that double the cell, at A, is 72 cm⁻¹, moving the atoms mostly perpendicular to c, with 34% of its kinetic energy on Sb, 29% on Pd, 24% on O and 13% on Fe. A mode can be low because its atoms are heavy, so these shares needn't show which atom is held most loosely.", "A separate calculation of its harmonic spectrum, by frozen waves, found no imaginary mode at its own wavevectors."]}, "run_times": {"this_property": ["Drawing of randomly displaced supercells: 2 s on 4 vCPUs (AMD EPYC).", "r²SCAN+U single point, 82 runs (spin-polarised): from 13 s (72 atoms, 2×2×2 k-mesh) to 83 s (90 atoms, 18 k-points) on 16 vCPUs (AMD EPYC), summing to 43 min.", "PBEsol+U single point (18 atoms, 48 k-points, spin-polarised): 10 s on 4 vCPUs (AMD EPYC).", "PBEsol+U single point (18 atoms, 320 k-points, spin-polarised): 18 s on 16 vCPUs (AMD EPYC).", "PBEsol+U relaxation (18 atoms, 48 k-points, spin-polarised, 5 steps): 8 s on 16 vCPUs (AMD EPYC).", "PBEsol+U single point with band energies, 3 runs (18 atoms, 320 k-points, spin-polarised): from 9 s (bands at 21 k-points) to 16 s (bands at 53 k-points) on 16 vCPUs (AMD EPYC), summing to 41 s.", "PBEsol+U DFPT permittivity and Born charges with their ground state (18 atoms, 144 k-points, further k-points of its own for the field's response, spin-polarised): 47 s on 16 vCPUs (AMD EPYC).", "phono3py and FourPhonon, phonon Boltzmann transport with three-phonon scattering and randomly sampled four-phonon processes, after a fit of force constants to given forces (18 atoms, 405 three-phonon q-points): 6.1 min on 16 vCPUs (AMD EPYC).", "Together these used 14 vCPU-hours."]}}